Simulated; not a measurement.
{"formula": "Cu5MnBr12", "space_group": "C2/m", "property": "relaxed structure and formation energy", "method": {"name": "r²SCAN+U+rVV10 (U = 1.7 eV on Mn)", "program": "dft", "known_error": "On oxides and halides with a U in our tests, it missed measured formation enthalpies by 0.03 eV per atom and volumes by 2% on average. Its competing phases and elements may have used any of our builds. Put on one zero, their energies agreed within 0.13 meV per atom in nine of ten, but about one magnetic run in fifty ended in another state."}, "notes": ["A learned potential took the relaxation's first steps, and DFT finished it. No distortion of lower symmetry was looked for, except any that an order of spins or orbitals brings, so the crystal may be unstable against one.", "The hull is built from a list of measured and predicted phases of these elements, in the same method. Most of those were relaxed by a learned potential and then loosely by DFT, which in a few left the potential's cell as it was.", "The energies of the metals with a U, and of O₂, F₂ and Cl₂, each have a shift that is fitted to measured formation enthalpies.", "A label such as Cu1 counts that element's sites, in the structure's order.", "The formation energy is relative to fcc Cu, Mn's fitted energy and solid Br₂.", "Our list of phases has no other structure of this formula, so none was compared.", "r²SCAN binds monovalent Cu in halides too weakly against divalent Cu and the metal, by 0.3 to 0.5 eV for each Cu atom in our tests against measurement. So it makes the real CuCl, CuBr and CuI unstable, and halides with less Cu too stable.", "r²SCAN+U+rVV10 can choose the wrong magnetic order, or give one to a crystal that really has none."], "caution": "Some of these results are doubtful; see the notes after them.", "structure": {"cell": {"a": 6.993, "b": 10.593, "c": 12.481, "beta": 79.18}, "sites": [["Cu", "2a", 0, 0, 0], ["Cu", "4g", 0, 0.3336, 0], ["Cu", "4h", 0, 0.1689, 0.5], ["Mn", "2d", 0, 0.5, 0.5], ["Br", "4i", 0.1752, 0, 0.3874], ["Br", "4i", 0.4252, 0, 0.8802], ["Br", "8j", 0.1734, 0.3232, 0.3746], ["Br", "8j", 0.0771, 0.166, 0.1187]], "relaxed_in": "r²SCAN+U+rVV10 (U = 1.7 eV on Mn)", "before_relaxation": {"source": "a calculated one from the Alexandria database", "space_group": "C2/m", "cell": {"a": 7.561, "b": 10.565, "c": 13.48, "beta": 90.46}, "sites": [["Cu", "2a", 0, 0, 0], ["Cu", "4g", 0, 0.3328, 0], ["Cu", "4h", 0, 0.1661, 0.5], ["Mn", "2d", 0, 0.5, 0.5], ["Br", "4i", 0.1463, 0, 0.4015], ["Br", "4i", 0.3968, 0, 0.8896], ["Br", "8j", 0.101, 0.3347, 0.3852], ["Br", "8j", 0.1038, 0.1665, 0.1106]]}}, "values": {"formation_energy_eV_per_atom": -0.548, "energy_above_hull_meV_per_atom": 14, "band_gap_eV": 0.57, "density_g_per_cm3": 4.87, "volume_Å3_per_atom": 25.23, "magnetic_order": "antiferromagnetic", "kind_of_order_is_decided_in_this_method": true, "net_moment_μB_per_formula_unit": 0.0, "dimensions_of_bonding": 2, "is_polar": false, "nearest_neighbours_Å": {"Cu–Br": 2.42, "Mn–Br": 2.59}, "neighbours": {"Cu1, Cu2 and Cu3": "6 Br (4 at 2.42 to 2.46 and 2 at 3.00 to 3.07 Å) [CuBr₆ octahedron, uneven bonds, angles 86 to 95°]", "Mn": "6 Br (4 at 2.59 and 2 at 2.89 Å) [MnBr₆ octahedron, uneven bonds]", "Br1": "2 Cu at 2.46 Å (94° apart) and 1 Mn at 2.89 Å", "Br2 and Br4": "3 Cu (2 at 2.42 to 2.44 and 1 at 3.05 to 3.07 Å, the nearest two 93° apart)", "Br3": "2 Cu at 2.43 and 3.00 Å and 1 Mn at 2.59 Å"}, "shortest_distances_of_other_pairs_Å": {"Cu–Mn": 3.51, "Cu–Cu": 3.52}, "lowest_mixture_of_other_formulas": [{"formula": "CuBr2", "space_group": "C2/m", "share_of_atoms": 0.833, "formation_energy_eV_per_atom": -0.422, "structure_is_from": "the Materials Project"}, {"formula": "MnBr2", "space_group": "P-3m1", "share_of_atoms": 0.167, "formation_energy_eV_per_atom": -1.259, "structure_is_from": "the Materials Project"}], "energy_above_that_mixture_meV_per_atom": 14}, "notes_on_the_results": {"notes": ["The crystal's relaxation moved far from the starting structure.", "Through their 6 Br, Cu1 and Cu2 each share edges with 6 Cu. Through its 6 Br, Cu3 shares edges with 3 Cu and 3 Mn. Through its 6 Br, Mn shares edges with 6 Cu.", "The strongest bonds, judged by their lengths, form layers, and the shortest contact between those is Br–Br at 3.77 Å.", "In its magnetic order, a distortion shifts atoms by up to 0.01 Å, which is averaged out in the structure that is given.", "Occupations of the d shells' natural orbitals, out of 1 for each spin, with U = 1.7 eV on Mn: Mn, majority 1.00 × 3, 0.99, 0.98 and minority 0.14, 0.08, 0.03 × 2, 0.02.", "Whether the band gap is direct is left open, since the calculated cell, of 36 atoms, is nearly 6 copies of a smaller one, whose bands it folds together.", "The crystal has moments on Cu, which has no U, and in our tests on such compounds the gap in r²SCAN+U+rVV10 was typically a third of HSE06's."]}, "run_times": {"relaxation_and_ground_state": ["The learned potential PET-OMat, first guess at the structure, which DFT may not use (18 atoms): 9 s on 4 vCPUs (Intel Xeon).", "r²SCAN+U+rVV10 single point, 27 runs (spin-polarised): from 7 s (18 atoms, 32 k-points, light settings) to 73 s (36 atoms, 15 k-points, light settings) on 16 vCPUs, summing to 9.9 min.", "r²SCAN+U+rVV10 search for the lowest filling of the orbitals (18 atoms, 9 k-points, spin-polarised, light settings): 74 s on 4 vCPUs (AMD EPYC).", "r²SCAN+U+rVV10 relaxation, 5 runs (spin-polarised): from 13 s (18 atoms, 45 k-points, 2 steps) to 88 s (18 atoms, 96 k-points, 9 steps) on 16 vCPUs, summing to 3.6 min.", "r²SCAN+U+rVV10 single point with band energies, 2 runs (36 atoms, 48 k-points, spin-polarised): 2.1 min (bands at 68 k-points) and 4.8 min (bands at 114 k-points) on 16 vCPUs.", "Together these used 5.6 vCPU-hours."]}}